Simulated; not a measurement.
{"reaction": "SnCl3Br → SnCl3 + Br", "what": "Loss of Br from bromotrichlorotin as a radical, in the gas", "about": "Each species is calculated as one uncharged molecule in vacuum, in its lowest form found, whatever its form in a real solid, liquid or vapour. Molecules are chosen to fill series, and some have never been made.", "series": ["Loss of Br from MCl3Br as a radical, in the gas", "Loss of X from SnCl3X as a radical, in the gas", "Loss of Br from SnBrZ3 as a radical, in the gas"], "method": {"program": "The DFT code, in Gaussian basis sets, with all electrons and scalar relativity (X2C).", "structures": "Shapes, conformers and spins were searched with the learned potential OrbMol-v2. The lowest few of each spin were then relaxed in PBE0-D3(BJ), which also gave the harmonic vibrations. That used x2c-TZVPPall on C and H, and the energies' basis on other atoms.", "energies": "Single points on those structures, each with a search for lower electronic states, in x2c-TZVPPall (quadruple zeta from K on) with added diffuse functions, and with no counterpoise correction. Open shells are unrestricted, and so is a singlet where that lowers it. Each species has the spin that is lowest in ωB97M-V, which is the main method. ωB97M(2) is a double hybrid.", "CCSD(T)": "On restricted Hartree–Fock orbitals, in x2c-TZVPPall, plus MP2's change on going to x2c-QZVPPall with added diffuse functions. Hf to Hg instead have cc-pwCVTZ-PP and cc-pwCVQZ-PP, with core potentials. The valence is correlated, with any shells just under it, and the rest is frozen. It isn't extrapolated to a complete basis.", "thermal_terms": "An ideal gas at 1 bar, of rigid rotors with PBE0-D3(BJ)'s unscaled harmonic vibrations. The entropy of modes under about 100 cm⁻¹ is damped by Grimme's formula. Only one conformer counts, so entropies and free energies of floppy molecules are rough. All the methods share these terms, and the spin–orbit shift.", "charges_and_bond_orders": "Intrinsic charges and spin populations come from the DFT code's own form of intrinsic atomic orbitals, and bond orders are Wiberg–Mayer indices in similar orbitals.", "spin_orbit_coupling": "Its shift is that of self-consistent two-component PBE0, in a triple-zeta basis with spin–orbit core potentials on heavy atoms. A light degenerate radical has its first-order lowering instead, and a free F, Cl or Br atom has its hydride's shift plus that lowering (an atom's from the DFT code's built-in PBE atom)."}, "check_against_measurements": "On 36 measured main-group bond enthalpies (nearly all to H, halogens or alkyls, and none of them to Ga or In), ωB97M-V is off by a mean of 10 kJ/mol (3.1%), and passes the marks that were set beforehand. Its changes between like molecules are 18% off, and 40 of the 40 clear ones have the right sign. The other methods' mean errors are PBE0-D3(BJ) 4.7% on 39, r²SCAN-D4 5.4% on 39, ωB97M(2) 3.3%, CCSD(T) 3.3% on 38. Cases that the two ωB97M functionals were probably fitted to don't count for those.", "check_of_the_search": "Of 139 random reactions that were searched again, with 2.5 times the effort and other random starts, 0 of 263 species and 2 of 32 saddles came out over 4 kJ/mol lower. The largest fall in a barrier was 41 kJ/mol (13%). The reaction enthalpies moved by a mean of 0.1 kJ/mol (0.04%). That leaves out 1 whose repeat hadn't ended.", "products_less_reactants": {"enthalpy_at_298_K_kJ_per_mol": {"ωB97M-V": 286.9, "PBE0-D3(BJ)": 290.0, "r²SCAN-D4": 288.1, "ωB97M(2)": 301.0, "CCSD(T)": 297.4}, "agreement": "The 5 values agree on its sign. They span 14 kJ/mol, or 5% of ωB97M-V's.", "its_parts_kJ_per_mol": {"ωB97M-V electronic energy": 304.2, "spin–orbit shift": -15.3, "PBE0-D3(BJ) zero-point energy": -3.4, "heating to 298 K": 1.4}, "PBE0-D3(BJ)_entropy_at_298_K_J_per_mol_K": 138, "ωB97M-V_Gibbs_energy_at_1_bar_kJ_per_mol": {"298 K": 246, "500 K": 217, "700 K": 188}, "D3(BJ)_dispersion's_part_of_PBE0's_value_kJ_per_mol": 7.8}, "the_broken_bond_in_PBE0-D3(BJ)": {"ligand": "Br", "distances_Å": {"Sn–Br": 2.433}, "bond_order": 0.91, "relaxed_force_constant_N_per_m": 213, "ligand's_intrinsic_charge_e": -0.25, "ligand's_Bader_charge_e": -0.43, "electronic_energy_to_part_the_unrelaxed_fragments_kJ_per_mol": 309, "their_relaxation_afterwards_kJ_per_mol": {"the rest": -3, "the ligand": 0}}, "ceilings_on_the_rate": {"method": "A rough ceiling, as no path was searched: the equilibrium constant, times the rate at which the two products would rejoin if every collision of hard spheres 5 Å across did so, and at most kT/h. A barrier to rejoining, a change of spin or the need to line up makes the real rate lower, perhaps by powers of ten. It's the forward rate alone, in the high-pressure limit, so a small molecule at a reactor's pressure can be far slower, and a surface far faster. The rates aren't checked against measurements, and an error of 10 kJ/mol changes one 8-fold at 300 °C. The methods share their entropies, whose error can be tenfold too, and isn't in the spread.", "200 °C": {"log10_of_the_rate_per_s": {"ωB97M-V": -14.7, "PBE0-D3(BJ)": -15.0, "r²SCAN-D4": -14.8, "ωB97M(2)": -16.2, "CCSD(T)": -15.8}, "spread_across_methods_in_powers_of_ten": 1.6, "in_ωB97M-V": {"set_by": "the products' parting", "ΔH_kJ_per_mol": 286, "log10_of_the_prefactor_of_exp(−ΔH/RT)_per_s": 16.9}}, "300 °C": {"log10_of_the_rate_per_s": {"ωB97M-V": -9.2, "PBE0-D3(BJ)": -9.4, "r²SCAN-D4": -9.3, "ωB97M(2)": -10.4, "CCSD(T)": -10.1}, "spread_across_methods_in_powers_of_ten": 1.3, "in_ωB97M-V": {"set_by": "the products' parting", "ΔH_kJ_per_mol": 286, "log10_of_the_prefactor_of_exp(−ΔH/RT)_per_s": 16.9}}, "400 °C": {"log10_of_the_rate_per_s": {"ωB97M-V": -5.3, "PBE0-D3(BJ)": -5.5, "r²SCAN-D4": -5.4, "ωB97M(2)": -6.4, "CCSD(T)": -6.1}, "spread_across_methods_in_powers_of_ten": 1.1, "in_ωB97M-V": {"set_by": "the products' parting", "ΔH_kJ_per_mol": 286, "log10_of_the_prefactor_of_exp(−ΔH/RT)_per_s": 16.9}}}, "species": [{"species": "SnCl3Br", "name": "bromotrichlorotin", "formula": "BrCl3Sn", "spin": "singlet", "starts_relaxed": {"by the learned potential": 16, "by DFT, until clearly higher": 3}, "in_PBE0-D3(BJ)": {"bonds_to_the_centre": [{"ligand": "Cl", "count": 3, "distances_Å": {"Sn–Cl": 2.294}, "bond_order": 0.84, "relaxed_force_constant_N_per_m": 246, "ligand's_intrinsic_charge_e": -0.33}, {"ligand": "Br", "count": 1, "distances_Å": {"Sn–Br": 2.433}, "bond_order": 0.91, "relaxed_force_constant_N_per_m": 213, "ligand's_intrinsic_charge_e": -0.25}], "angles_degrees": {"Br–Sn–Cl": [110], "Cl–Sn–Cl": [109]}, "centre's_charge_e": {"intrinsic": 1.24, "Bader": 2.0}, "dipole_moment_D": 0.56, "highest_filled_level_eV": -9.29, "orbital_gap_eV": 6.03, "zero_point_energy_kJ_per_mol": 11.7, "entropy_at_298_K_J_per_mol_K": 385, "strongest_harmonic_infrared_bands_[cm⁻¹,km/mol]": [[116, 23], [269, 22], [378, 32], [399, 126]], "atoms_Å": "Sn 0.000 0.000 0.000; Cl -1.513 -0.966 -1.427; Cl 2.044 0.085 -1.036; Cl -0.682 2.140 0.462; Br 0.154 -1.293 2.055"}}, {"species": "SnCl3", "name": "tin trichloride", "formula": "Cl3Sn", "spin": "doublet", "⟨S²⟩_in_ωB97M-V": 0.755, "starts_relaxed": {"by the learned potential": 16, "by DFT, until clearly higher": 3}, "in_PBE0-D3(BJ)": {"bonds_to_the_centre": [{"ligand": "Cl", "count": 3, "distances_Å": {"Sn–Cl": 2.331}, "bond_order": 0.89, "relaxed_force_constant_N_per_m": 207, "ligand's_intrinsic_charge_e": -0.33}], "angles_degrees": {"Cl–Sn–Cl": [108]}, "centre's_charge_e": {"intrinsic": 1.0, "Bader": 1.58}, "centre's_intrinsic_spin_population": 0.59, "dipole_moment_D": 1.97, "highest_filled_level_eV": -7.72, "orbital_gap_eV": 2.65, "zero_point_energy_kJ_per_mol": 8.3, "entropy_at_298_K_J_per_mol_K": 348, "strongest_harmonic_infrared_bands_[cm⁻¹,km/mol]": [[118, 6], [345, 10], [366, 146]], "atoms_Å": "Sn 0.000 0.000 0.000; Cl -1.473 1.237 1.317; Cl 0.089 1.012 -2.099; Cl 2.119 0.175 0.958"}}, {"species": "Br", "name": "bromine atom", "formula": "Br", "smiles": "[Br]", "spin": "doublet", "⟨S²⟩_in_ωB97M-V": 0.752}], "run_times": ["search over shapes, conformers and spins, with the learned potential OrbMol-v2, 2 runs (4 to 5 atoms): 18 to 23 s each on 4 vCPUs (AMD EPYC).", "PBE0-D3(BJ) relaxations and vibrations, in the DFT code, 3 runs (1 to 5 atoms): 7 to 362 s each on 4 vCPUs (AMD EPYC, Intel Xeon).", "single points in four functionals, with PBE0's charges and bond orders, in the DFT code, 3 runs (1 to 5 atoms): 12 to 92 s each on 4 vCPUs (AMD EPYC, Intel Xeon).", "PBE0 single points without and with spin–orbit coupling, in the DFT code, 3 runs (2 to 5 atoms): 3 to 43 s each on 4 vCPUs (AMD EPYC).", "CCSD(T) in a triple-zeta basis, and MP2 in a quadruple-zeta one, in the DFT code (5 atoms): 36 s on 16 vCPUs (AMD EPYC).", "CCSD(T) in a triple-zeta basis, and MP2 in a quadruple-zeta one, in the DFT code (4 atoms): 57 s on 8 vCPUs (AMD EPYC).", "CCSD(T) in a triple-zeta basis, and MP2 in a quadruple-zeta one, in the DFT code (1 atoms): 4 s on 4 vCPUs (AMD EPYC).", "PBE0-D3(BJ) single points of the two unrelaxed fragments, in the DFT code (4 atoms): 7 s on 4 vCPUs (AMD EPYC)."]}